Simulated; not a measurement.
{"formula": "Sc2Pt3Al9", "space_group": "C2/c", "property": "orbital make-up of the electronic states", "method": {"name": "r²SCAN, with Löwdin's projections of the states", "program": "our DFT code", "known_error": "In our tests on 61 crystals, our DFT code and VASP agreed within 0.05 eV on a centre and 1 point on a share nine times in ten, but another choice of orbitals often changes a share by 10 to 60% of itself, and typically moves a centre by 0.1 eV, or by 0.3 for an early metal's d and 0.7 for a metal's p."}, "notes": ["Our DFT code projects the states on free atoms' orbitals, made orthogonal by Löwdin's method, and our own script averages over energy, so counts and shares are approximate.", "A shell's centre is the mean energy of the middle 80% of its filled states, over all its element's atoms, and its marks are the means around their 10% and 90% points. Its count includes its share of the bonds, so a formally empty shell has one too.", "Energies are from the Fermi level, and states are counted down to −12 eV, or −17 for Sc 3d and Al 3p. A shell may have gaps between its marks, so its centre is a mean and needn't be a level. Weight in a distant band can pull a mark far out, and the centre too.", "Densities of states are of both spins, and are converged to about 5%, except beside narrow peaks and in dips. Those at the Fermi level are averaged over about 0.1 eV, so beside a steep edge they take in its tail.", "The rest of the states lies in shells that aren't named, such as most elements' outer s, or in no orbital, as between the atoms. Most metals' empty p shells aren't projected on, so their neighbours' counts and shares take in part of that weight.", "The d shell of Sc is wide enough to take in part of the neighbours' states, so its weight in the filled states and at the Fermi level can be too high.", "These states are calculated without spin–orbit coupling, which would split Pt 5d.", "The remaining notes are on the crystal's structure and ground state.", "r²SCAN can give a metal moments that are too large, or that the real one lacks, and can choose the wrong order."], "structure": {"cell": {"a": 13.042, "b": 7.509, "c": 10.196, "beta": 115.14}, "sites": [["Sc", "8f", 0.1689, 0.0839, 0.2498], ["Pt", "4c", 0.25, 0.25, 0], ["Pt", "8f", 0.0858, 0.2424, 0.5003], ["Al", "4e", 0, 0.3693, 0.25], ["Al", "8f", 0.0578, 0.0803, 0.9225], ["Al", "8f", 0.1049, 0.3131, 0.7485], ["Al", "8f", 0.1066, 0.4144, 0.0669], ["Al", "8f", 0.2259, 0.4153, 0.4247]], "relaxed_in": "r²SCAN", "starting_structure": "a calculated one from the Alexandria database"}, "values": {"filled_shells": {"Sc 3d": {"electrons_per_atom": 2.1, "centre_eV": -2.36, "lower_mark_eV": -6.3, "upper_mark_eV": -0.3}, "Pt 5d": {"electrons_per_atom": 9.0, "centre_eV": -5.46, "lower_mark_eV": -6.9, "upper_mark_eV": -3.5}, "Al 3p": {"electrons_per_atom": 2.2, "centre_eV": -4.7, "lower_mark_eV": -9.0, "upper_mark_eV": -1.6}}, "states_at_the_fermi_level_per_eV_per_atom": 0.26, "mean_states_per_eV_per_atom_in_ranges_from_the_fermi_level": {"−1.5 to 0 eV": 0.18, "−0.3 to 0 eV": 0.26, "0 to 0.3 eV": 0.29, "0 to 1.5 eV": 0.57}, "shares_at_the_fermi_level_percent": {"Sc 3d": 51, "Al 3p": 27, "Pt 5d": 11, "the rest": 10}, "states_at_the_fermi_level_per_eV_per_atom_of_its_element": {"Sc 3d": 0.92, "Pt 5d": 0.13, "Al 3p": 0.11}}, "ground_state": {"method": "r²SCAN", "program": "our DFT code", "energy_above_hull_meV_per_atom": 36, "magnetic_order": "ferromagnetic"}, "notes_on_the_results": {"notes": ["Within 1.5 eV of the Fermi level the density of states, per eV and atom and averaged over about 0.1 eV, is highest (0.74) at +0.65 eV. Within 1.5 eV of the Fermi level it is lowest (0.057) at −0.40 eV."]}, "run_times": {"this_property": ["Our DFT code, r²SCAN single point with density of states (28 atoms, 144 k-points, 847-point k-mesh for the density of states, spin-polarised): 4.2 min on 16 vCPUs (AMD EPYC)."]}}